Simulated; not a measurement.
{"formula": "Rb2OsBr2Cl4", "space_group": "Fmmm", "property": "altermagnetism and spin splitting", "method": {"name": "r²SCAN+rVV10", "program": "dft", "known_error": "Its classing of a given order agreed with a second analysis for all 137 antiferromagnets in our tests, so it is as sure as the calculated order and structure."}, "notes": ["The values leave out spin–orbit coupling.", "The remaining notes are on the crystal's structure and ground state.", "Without a U, the gap in r²SCAN+rVV10 of a compound with moments on an open d shell can be several times too narrow.", "The magnetic orders were compared without spin–orbit coupling, which is strong on Os, and can change which is lowest.", "r²SCAN+rVV10 can choose the wrong magnetic order, or give one to a crystal that really has none."], "caution": "The crystal's structure or ground state is in some doubt; see the notes after the results.", "structure": {"cell": {"a": 9.634, "b": 10.153, "c": 10.307}, "sites": [["Rb", "8f", 0.25, 0.25, 0.25], ["Os", "4a", 0, 0, 0], ["Br", "8h", 0, 0.2466, 0], ["Cl", "8g", 0.2396, 0, 0], ["Cl", "8i", 0, 0, 0.2293]], "relaxed_in": "r²SCAN+rVV10", "starting_structure": "a calculated one from the Alexandria database"}, "values": {"is_altermagnet": false, "largest_spin_moment_within_a_sphere_μB": 1.18}, "ground_state": {"method": "r²SCAN+rVV10", "program": "dft", "energy_above_hull_meV_per_atom": 3, "magnetic_order": "antiferromagnetic"}, "notes_on_the_results": {"notes": ["In the calculated order, spins are opposed in all of the Os–Os pairs at 7.00 Å and in all at 7.05 Å. The real crystal's pattern can be another.", "It isn't an altermagnet, since a translation takes one spin's atoms to the other's, which makes the two spins' bands the same at every k-point. None of the orders that were searched is one.", "The remaining notes are on the crystal's structure and ground state.", "The crystal's relaxation began in space group I4/mmm with 9 atoms in the primitive cell, and didn't keep that symmetry.", "By the formula's charges, its Os has four 5d electrons, and in an octahedron spin–orbit coupling usually leaves such an ion with no moment (J = 0). So the real crystal may well have no moments on Os, and no order of them. In our tests K₂OsBr₆ and Ba₂YIrO₆ kept their moments even with the coupling, though both are really non-magnetic (Warzanowski et al., doi:10.1103/PhysRevB.108.125120, 2023; and Hammerath et al., arXiv:1707.06027, 2017)."]}}